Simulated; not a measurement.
{"formula": "Pt0.95Mo0.05Se2", "space_group": "P-3m1", "property": "random alloy", "of": {"alloy": "Pt1-xMoxSe2", "x": 0.05}, "method": {"name": "r²SCAN+rVV10 on a special quasirandom cell of 60 atoms, at 0 K and without the entropy of mixing", "program": "The DFT code, and icet 4.0 for the arrangement", "known_error": "We have no test on such alloys, and in our tests on eight alloys of two metals, the mixing energy missed the measured or fitted one by 17 meV per atom on average, and by 48 in Cu–Au."}, "notes": ["In our tests two codes' mixing energies differed by up to 1.3 meV per atom, which here would be 0.08 eV in the interaction parameter.", "In our tests on metals, r²SCAN made strong magnets' moments 14% too large on average, and gave moments to many that have no magnetic order, which can also shift a mixing energy.", "Without a U, r²SCAN's gap in a compound with moments on an open d shell can be several times too narrow, or missing.", "The cell holds a single Mo atom, so it shows an isolated impurity and no clusters.", "The distances are means over each shared site's 6 nearest atoms.", "The formation energy is relative to fcc Pt, bcc Mo and trigonal Se."], "structure": {"cell": {"a": 3.736, "c": 5.222}, "sites": [[{"Pt": 0.95, "Mo": 0.05}, "1a", 0, 0, 0], ["Se", "2d", "1/3", "2/3", 0.2496]], "relaxed_in": "r²SCAN+rVV10", "starting_structure": "one between the relaxed PtSe2 and MoSe2, both begun in the structure of PtSe2, which is a measured one from the Crystallography Open Database"}, "values": {"mixing_energy_meV_per_atom": 10.6, "interaction_parameter_eV_per_shared_site": 0.666, "formation_energy_eV_per_atom": -0.435, "net_spin_moment_μB_per_atom": 0.05, "mean_sizes_of_spin_moments_in_atomic_spheres_μB": {"Mo": 1.94}, "density_g_per_cm3": 9.16, "volume_Å3_per_atom": 21.04, "volume_above_vegards_law_percent": -0.7, "mean_nearest_neighbour_distances_Å": {"Pt–Se": 2.52, "Mo–Se": 2.6}}, "ground_state": {"method": "r²SCAN+rVV10", "program": "dft", "energy_above_hull_meV_per_atom": 23}, "notes_on_the_results": {"notes": ["MoSe2 keeps this space group, but differs much from PtSe2 in its atoms' places or its cell's shape, and the mixing energy and Vegard's law are taken from that form.", "By a learned potential, MoSe2 would distort in this structure and gain 105 meV per atom. Its energy and volume leave that out, while the alloy's cell was free to distort, so the mixing energy may be too low, and the departure from Vegard's law may be the distortion's.", "Among measured and predicted phases the hull is of PtSe2 (P-3m1) and MoSe2 (R3m), and lies 12 meV per atom below those end members.", "The mixing energy takes the end members on the cell's own k-points, and would be 10.6 meV per atom with them on their usual meshes. In our tests on small cells of metals, the k-points left errors of up to 4 meV per atom in the mixing energy.", "The cell's spins were started in the antiferromagnetic order that was found for MoSe2. No other start was tried, so a lower state may exist, and a real alloy's spins may be disordered. The mixing energy is taken from each end member's own lowest state, which for PtSe2 has no moments.", "One atom has most of the cell's spin, so the net moment is an isolated impurity's, and tells of no order.", "The structure is the supercell's average, in PtSe2's symmetry, and the atoms lie up to 0.08 Å from its sites. A learned potential took the relaxation's first steps, and DFT finished it."]}, "run_times": {"this_property": ["r²SCAN+rVV10 single point, 4 runs (3 atoms): from 4 s (700 k-points, light settings) to 6 s (700 k-points, spin-polarised, light settings) on 4 vCPUs, summing to 21 s.", "r²SCAN+rVV10 relaxation, 3 runs (3 atoms): from 8 s (288 k-points, 8 steps) to 38 s (3,888 k-points, 6 steps) on 4 vCPUs (Intel Xeon), summing to 65 s.", "r²SCAN+rVV10 single point with band energies, 3 runs (3 atoms, 864 k-points): from 6 s (bands at 14 k-points) to 18 s (bands at 1,251 k-points) on 4 vCPUs, summing to 34 s.", "r²SCAN+rVV10 single point with density of states (3 atoms, 2,673 k-points): 13 s on 4 vCPUs (Intel Xeon 6975P-C).", "r²SCAN+rVV10+SOC single point with density of states (3 atoms, 2,673 k-points): 25 s on 4 vCPUs (Intel Xeon 6975P-C).", "r²SCAN+rVV10+SOC single point with band energies (3 atoms, 2,673 k-points, bands at 11 k-points): 55 s on 4 vCPUs (Intel Xeon Platinum 8259CL).", "The learned potential PET-MAD, first guess at the structure, which DFT may not use (3 atoms): 15 s on 4 vCPUs (AMD EPYC).", "r²SCAN+rVV10 single point, 11 runs: from 6 s (3 atoms, 576 k-points, spin-polarised, light settings) to 13 s (6 atoms, 243 k-points, spin-polarised, light settings) on 4 vCPUs (Intel Xeon), summing to 1.7 min.", "r²SCAN+rVV10 single point, 7 runs: from 3 s (6 atoms, 288 k-points, spin-polarised, light settings) to 12 min (60 atoms, 80 k-points, spin-polarised) on 16 vCPUs, summing to 14 min.", "r²SCAN+rVV10 relaxation, 5 runs (3 atoms): from 9 s (288 k-points, 5 steps) to 19 s (288 k-points, spin-polarised, 8 steps) on 4 vCPUs (Intel Xeon), summing to 71 s.", "r²SCAN+rVV10 relaxation, 5 runs: from 9 s (3 atoms, 726 k-points, spin-polarised, 7 steps) to 19 min (60 atoms, 36 k-points, spin-polarised, 6 steps) on 16 vCPUs, summing to 20 min.", "r²SCAN+rVV10 single point with band energies (6 atoms, 2,000 k-points, bands at 452 k-points, spin-polarised): 59 s on 16 vCPUs (Intel Xeon).", "The learned potential PET-OMat, relaxations of the shaken end members, with the choice of their supercell (60 atoms): 2.7 min on 4 vCPUs (AMD EPYC).", "icet and the learned potential PET-OMat, search for a special quasirandom structure, and its relaxation to start DFT from (60 atoms): 30 s on 4 vCPUs (AMD EPYC).", "Together these used 9.9 vCPU-hours.", "Of these, the runs added for a random alloy's supercell (methods run: r²SCAN+rVV10, a learned potential) used 9.8 vCPU-hours.", "A calculation may also rest on runs that weren't added for it.", "Its runs, timed or not, include those on its pure end members."]}}